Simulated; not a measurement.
{"property": "adsorption energy", "adsorbate": "CH4", "adsorbate_name": "methane", "adsorbate_formula": "CH4", "surface": "Ru(0001), with a full layer of H in fcc hollows", "series": ["Adsorption of the hydrides of C, N, O and F on Ru(0001), with a full layer of H in fcc hollows, changing the element", "Adsorption of the fluoromethanes on Ru(0001), with a full layer of H in fcc hollows, changing the number of F", "Adsorption of CHx on Ru(0001), with a full layer of H in fcc hollows, changing the number of H", "Adsorption of compounds of C on Ru(0001), with a full layer of H in fcc hollows, changing the ligands", "Adsorption of the compounds MH4 on Ru(0001), with a full layer of H in fcc hollows, changing the central atom M", "Adsorption of CH4 on Ru(0001), changing how the surface is ended"], "definition": "The energy of the slab with one adsorbate, less those of the relaxed clean slab and the free adsorbate, so that a negative one means binding. It has no zero-point, thermal or spin–orbit term.", "method": "Plane-wave PAW DFT, with a dipole correction and Gaussian smearing of 0.2 eV, extrapolated to none. r²SCAN+rVV10 relaxed the slabs at a cutoff of 570 eV with a shifted 2×2 mesh, and their energies are single points with a shifted 3×3 mesh. rev-vdW-DF2 and vdW-DF2 each relaxed the lowest structure and its references again, with no search of its own (so a looser form may be lower in it) and with the slab scaled to its own lattice, at 510 eV (570 for vdW-DF2). The free adsorbate is in a box, at Γ with 0.01 eV of smearing. The DFT code's cutoffs are the middle of a smooth edge, and its single points have its search for lower electronic states. The slab's runs have no spin.", "slab": "The slab was cut from the bulk crystal, with 4 atomic layers. The lowest 2 are held at the bulk's places. Its cell has 64 Ru and 16 H, and one adsorbate on one side, which is 0.99 per nm².", "search": "The learned potential PET-MAD with D3 and another learned potential proposed poses from 208 starts and 48 further moves. DFT took a few steps in 10 trials, and went on to relax 4. The search was for the whole molecule, and didn't look for its reactions, whose products may lie much lower. Starts were put in contact, so a barrier may lie between the gas and a structure here.", "known_errors": "This sort of face wasn't checked against measurements. On others r²SCAN+rVV10 mostly bound small adsorbates too strongly, with mean errors of 23% for atoms, radicals and CO on bare metals, 31% for other molecules there and 41% on bare conducting compounds. Against the RPA on its own structures, on Cu, Ru, Mo and TiN, r²SCAN+rVV10 bound molecules more strongly by 0.42 eV on average (44%, in 38 cases), and atoms and radicals by 0.45 eV (12%, in 17). rev-vdW-DF2 did so by 21% and 13%. In 70 random cases, two searches that were at least as thorough as this one differed by over 0.05 eV in five (by up to 1.2 eV, or about 50%), and in a sixth only one of them found a minimum with the molecule whole. So a lower structure is missed in a few per cent or more. In 25 cases, 1.3 to 2 times the area moved the energy by 0.02 eV on average (1%), and 0.19 at most. On ten metallic faces two more held layers moved CO's and O's energies by 0.06 eV on average (2%), and by 0.13 at most.", "adsorption_energy_eV": {"r²SCAN+rVV10": -0.15, "rev-vdW-DF2": -0.12, "vdW-DF2": -0.13}, "agreement": "The 3 functionals agree on the sign. They span 0.03 eV, or 20% of r²SCAN+rVV10's value.", "in_r²SCAN+rVV10": {"geometry": {"about": "A bond here is a distance within 0.4 Å of the sum of two covalent radii, or 0.3 Å with H.", "binding": "No atom of it is within bonding distance of the surface, and it has no ordinary hydrogen bond.", "pair_that_comes_nearest_to_a_bond_ang": {"adsorbate H to surface Ru": 3.55}, "height_of_its_lowest_C_over_the_outermost_Ru_ang": 3.89, "its_most_changed_bonds_free_and_adsorbed_ang": {"C–H": [[1.087, 1.089], [1.087, 1.089], [1.088, 1.089], [1.088, 1.088]]}, "largest_move_in_the_slab_but_for_H_ang": {"Ru": 0.0}, "shortest_distance_to_its_periodic_images_ang": 9.01}, "parts_of_the_energy_eV": {"straining_the_slab": 0.0, "straining_the_adsorbate": 0.0, "joining_the_two_in_those_shapes": -0.15}, "rVV10's_term_within_the_whole_eV": -0.11, "bader_charges_e": {"net_on_the_adsorbate's_atoms": -0.01}, "dipole_of_the_free_adsorbate_debye": 0.0, "work_function_clean_and_covered_eV": [5.08, 5.04], "d_band_centre_of_the_clean_site_from_the_fermi_level_eV": {"Ru": -1.82}, "vibrations": {"about": "Harmonic and unscaled. The slab is fixed. Modes against the surface are rough, and those under 100 cm⁻¹ aren't listed.", "free_per_cm": [3151, 3149, 3149, 3031, 1561, 1561, 1326, 1325, 1325], "adsorbed_per_cm": [3144, 3134, 3134, 3017, 1550, 1549, 1320, 1319, 1315, 112, 110], "change_of_zero_point_energy_on_adsorption_eV": 0.02}, "structure": {"about": "In Å, from the slab's nearest atom, with z along the outward normal.", "cell_ang": [[10.788, 0.0, 0.0], [-5.394, 9.343, 0.0], [0.0, 0.0, 24.0]], "adsorbate": ["C -0.03 1.52 2.86", "H 0.87 1.02 2.49", "H -0.03 1.51 3.95", "H -0.91 1.00 2.49", "H -0.04 2.55 2.50"], "nearest_atoms_of_the_slab": ["H 0.00 0.00 0.00", "H -1.35 2.34 0.00", "H 1.35 2.34 0.00", "H -2.70 0.00 0.01", "H 2.70 0.00 0.01", "H 0.00 4.67 0.01", "Ru -1.35 0.78 -1.03", "Ru 1.35 0.78 -1.03", "Ru 0.00 3.12 -1.03", "H -1.35 -2.33 0.01"]}}, "as_the_other_functionals_relaxed_it": {"rev-vdW-DF2": {"lattice_longer_by_percent": 0.5, "distance_from_its_H_to_Ru_ang": 3.67}, "vdW-DF2": {"lattice_longer_by_percent": 3.6, "distance_from_its_H_to_Ru_ang": 3.72}}, "orbital_levels_from_the_vacuum_eV": {"about": "An empty level within 1.2 eV of the vacuum is left out.", "r²SCAN+rVV10": {"free_adsorbate": {"highest_filled": -9.78}}}, "runs_below": "They are those on the slab with its adsorbate, and any that ran out of memory. The references' had like inputs, and are left out with their warnings. The first steps were stopped after six on purpose, which the DFT code can call a failure.", "run_times": ["relaxations with a learned potential, and not DFT (85 atoms): 8 s on one shared H100.", "search for poses with the learned potential PET-MAD-S 1.6.0 and D3 (85 atoms): 447 s on 16 vCPUs (Intel Xeon).", "r²SCAN+rVV10 first steps from several poses in the DFT code, 3 runs (85 atoms): 329 to 682 s each on 8 vCPUs (AMD EPYC).", "r²SCAN+rVV10 relaxation, 2 runs (85 atoms): 53 to 75 s each on 8 vCPUs (AMD EPYC).", "r²SCAN+rVV10 forces at displaced structures, for vibrations, in the DFT code (85 atoms): 2,365 s on 8 vCPUs (Intel Xeon).", "r²SCAN+rVV10 single point, 4 runs (85 atoms): 245 to 520 s each on 8 vCPUs (AMD EPYC).", "rev-vdW-DF2 relaxation (85 atoms): 95 s on 8 vCPUs (AMD EPYC).", "rev-vdW-DF2 single point (85 atoms): 94 s on 8 vCPUs (AMD EPYC).", "vdW-DF2 relaxation (85 atoms): 413 s on 8 vCPUs (AMD EPYC).", "vdW-DF2 single point (85 atoms): 97 s on 8 vCPUs (AMD EPYC)."]}